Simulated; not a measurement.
{"formula": "SrSc2O4", "space_group": "Cmcm", "property": "Seebeck coefficient against doping and temperature", "of": {"carriers": "electrons"}, "method": {"name": "Boltzmann equation at a constant relaxation time, on r²SCAN's bands with spin–orbit coupling", "program": "The DFT code and BoltzTraP2 26.3.1", "known_error": "In our only tests with gaps over 1 eV in r²SCAN, on three oxides and TiCoSb, whose gaps reach 2.2 eV, it fell short of all 14 measured coefficients, typically by a third. Our checks add no k-points between the lines that a note describes, so a value can occasionally be off by several times what they show, above all where many bands cross near an edge, as in a supercell."}, "notes": ["Each mass is that of one parabolic band with as many electrons and the same conductivity or Seebeck coefficient.", "The values without an axis are for grains of all orientations side by side.", "While one sign of carrier conducts, the coefficient depends on how the relaxation time changes with energy, and not on its length. The second set of values has scattering in proportion to the density of states, which in doped crystals missed measurements by more, nearly always falling short, and sometimes had the wrong sign.", "The highest power factor is sought among the dopings of 10¹⁷ to 10²¹ per cm³ that give the coefficient the carriers' own sign, and leave the Fermi level within 0.5 eV of the gap.", "Doping only moves the Fermi level in the static crystal's bands, which is crude at 10²¹ per cm³. Phonon drag and polarons are left out, and whether the crystal can be so doped or so heated isn't calculated.", "The remaining notes are on the crystal's structure and ground state.", "The gap in r²SCAN is typically 20 to 30% too narrow, by our tests."], "caution": "The crystal's structure or ground state is in some doubt; see the notes after the results.", "structure": {"cell": {"a": 3.179, "b": 10.447, "c": 10.6}, "sites": [["Sr", "4c", 0, 0.1115, 0.25], ["Sc", "8f", 0, 0.3649, 0.0706], ["O", "4a", 0, 0, 0], ["O", "4c", 0, 0.4355, 0.25], ["O", "8f", 0, 0.2629, 0.6045]], "relaxed_in": "r²SCAN", "starting_structure": "a calculated one from the Materials Project"}, "values": {"net_doping_per_cm3": [1e+18, 1e+19, 1e+20, 1e+21], "seebeck_coefficient_microvolt_per_K": {"300 K": [-474, -279, -110, -28], "600 K": [-566, -369, -182, -56], "900 K": [-620, -423, -231, -81]}, "seebeck_coefficient_with_scattering_by_density_of_states_microvolt_per_K": {"300 K": [-428, -235, -77, -8], "600 K": [-516, -319, -137, -20], "900 K": [-566, -369, -179, -37]}, "seebeck_coefficient_by_axis_microvolt_per_K": {"a": {"300 K": [-475, -280, -111, -30], "600 K": [-568, -370, -184, -61], "900 K": [-624, -427, -236, -89]}, "b": {"300 K": [-474, -279, -110, -28], "600 K": [-566, -368, -182, -55], "900 K": [-620, -422, -230, -79]}, "c": {"300 K": [-473, -278, -108, null], "600 K": [-560, -363, -175, null], "900 K": [-608, -410, -217, null]}}, "conductivity_over_relaxation_time_1e18_per_ohm_m_s": {"300 K": [0.035, 0.35, 3.4, 29], "600 K": [0.034, 0.34, 3.3, 28], "900 K": [0.033, 0.33, 3.2, 27]}, "conductivity_over_relaxation_time_by_axis_1e18_per_ohm_m_s": {"a": {"300 K": [0.055, 0.55, 5.4, 48], "600 K": [0.053, 0.53, 5.3, 47], "900 K": [0.052, 0.52, 5.1, 47]}, "b": {"300 K": [0.033, 0.33, 3.2, 27], "600 K": [0.032, 0.32, 3.1, 26], "900 K": [0.03, 0.3, 3.0, 25]}, "c": {"300 K": [0.018, 0.18, 1.7, null], "600 K": [0.017, 0.17, 1.6, null], "900 K": [0.016, 0.16, 1.5, null]}}, "fermi_level_above_the_conduction_band_bottom_eV": {"300 K": [-0.08, -0.01, 0.08, 0.38], "600 K": [-0.21, -0.09, 0.06, 0.37], "900 K": [-0.37, -0.19, 0.01, 0.35]}, "conductivity_mass_in_electron_masses": {"300 K": [0.8, 0.8, 0.82, 0.97], "600 K": [0.83, 0.83, 0.84, 0.99], "900 K": [0.86, 0.86, 0.88, 1.0]}, "seebeck_mass_in_electron_masses": {"300 K": [0.86, 0.86, 0.87, 0.94], "600 K": [0.88, 0.88, 0.88, 0.94], "900 K": [0.89, 0.89, 0.9, 0.94]}, "highest_power_factor_over_relaxation_time_1e10_W_per_m_K2_s": {"300 K": 4.2, "600 K": 12, "900 K": 21}, "doping_at_that_power_factor_per_cm3": {"300 K": 7e+19, "600 K": 2e+20, "900 K": 4e+20}, "seebeck_coefficient_at_that_power_factor_microvolt_per_K": {"300 K": -132, "600 K": -134, "900 K": -136}, "gap_of_these_bands_eV": 3.32}, "ground_state": {"method": "r²SCAN", "program": "dft", "energy_above_hull_meV_per_atom": 32, "magnetic_order": "none"}, "notes_on_the_results": {"notes": ["The bands have a gap of 3.32 eV, against a gap of 3.32 eV without spin–orbit coupling.", "Within 0.3 eV of their bottom, the conduction bands have minima at the zone-boundary point k = (0, 1, 0) (one valley). Here k is in the reciprocal axes of the conventional cell. Valleys with a barrier of under 15 meV between them count as one. Where two bands cross, the interpolation can make the crossing look like a valley.", "The sums count the calculated bands' states within 1.2 eV of the band edges, with BoltzTraP2's limit on the Fermi function's argument (fd._FD_XMAX) set to 60. For the second set, our script finds the mean squared velocity at each energy in bins of 0.005 meV, on up to eight randomly shifted k-meshes.", "BoltzTraP2 interpolated the bands from 434 k-points that symmetry leaves distinct, and misses further points near the edges by about 2 meV. The crystal's lattice planes lie up to 10.6 Å apart, so each k-point near a band edge was put on a line of 12 across the zone, at right angles to those planes. As a check, the sums were repeated with lines of half as many, and with a Fourier series that is smoother from one line to the next, each time with other random shifts. That changes the given tables of Seebeck coefficients and conductivities by 5% or less, with a coefficient's size taken as at least 86 μV/K and at most 500. Any that it changes by over 5%, or doesn't give, is null, as is an axis's coefficient wherever its conductivity is. So is any mass or power factor that rests on one, or itself changes by over 10%, or whose best doping isn't settled.", "The remaining notes are on the crystal's structure and ground state.", "The crystal lies 32 meV per atom above another structure of this formula, one from the Materials Project in space group Pnma."]}, "run_times": {"this_property": ["r²SCAN+SOC single point with band energies, 3 runs (14 atoms, 80 k-points): from 14 s (bands at 54 k-points) to 39 s (bands at 114 k-points) on 16 vCPUs (Intel Xeon), summing to 89 s.", "r²SCAN+SOC single point with band energies, 2 runs (14 atoms, 80 k-points, bands at 127 k-points): 2.5 to 3.4 min each on 4 vCPUs (Intel Xeon).", "BoltzTraP2, band interpolation and Boltzmann transport, 3 runs (14 atoms, 12 bands): from 23 s to 29 s (both of those: 434 irreducible k-points) on 4 vCPUs (AMD EPYC), summing to 79 s.", "BoltzTraP2, band interpolation and search for valleys (14 atoms, 12 bands, 186 irreducible k-points): 3 s on 4 vCPUs (AMD EPYC).", "Together these used 53 vCPU-minutes."]}}